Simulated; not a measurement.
{"formula": "CaMg3Ag4", "space_group": "P4/mmm", "property": "relaxed structure and formation energy", "method": {"name": "r²SCAN", "program": "dft", "known_error": "On alloys and other crystals with few anions or none in our tests, it missed measured formation enthalpies by 0.05 eV per atom and volumes by 1.5% on average. Its competing phases and elements may have used any of our builds. Put on one zero, their energies agreed within 0.13 meV per atom in nine of ten, but about one magnetic run in fifty ended in another state."}, "notes": ["A learned potential took the relaxation's first steps, and DFT finished it. No distortion of lower symmetry was looked for, except any that an order of spins or orbitals brings, so the crystal may be unstable against one.", "The hull is built from a list of measured and predicted phases of these elements, in the same method. Most of those were relaxed by a learned potential and then loosely by DFT, which in a few left the potential's cell as it was.", "In our tests the cohesive energies of 22 transition metals missed by 0.4 eV per atom on average, and a compound carries its elements' errors in proportion.", "The states at the Fermi level are averaged over about 0.1 eV.", "A label such as Mg1 counts that element's sites, in the structure's order.", "The formation energy is relative to fcc Ca, hcp Mg and fcc Ag.", "Our list of phases has no other structure of this formula, so none was compared."], "structure": {"cell": {"a": 4.824, "c": 6.837}, "sites": [["Ca", "1a", 0, 0, 0], ["Mg", "1b", 0, 0, 0.5], ["Mg", "1c", 0.5, 0.5, 0], ["Mg", "1d", 0.5, 0.5, 0.5], ["Ag", "4i", 0, 0.5, 0.2742]], "relaxed_in": "r²SCAN", "before_relaxation": {"source": "a calculated one from the Alexandria database", "space_group": "P4/mmm", "cell": {"a": 4.828, "c": 6.989}, "sites": [["Ca", "1a", 0, 0, 0], ["Mg", "1b", 0, 0, 0.5], ["Mg", "1c", 0.5, 0.5, 0], ["Mg", "1d", 0.5, 0.5, 0.5], ["Ag", "4i", 0, 0.5, 0.2735]]}}, "values": {"formation_energy_eV_per_atom": -0.194, "energy_above_hull_meV_per_atom": 42, "cohesive_energy_eV_per_atom": 2.53, "band_gap_eV": 0.0, "states_at_fermi_level_per_eV_per_atom": 0.35, "unenhanced_sommerfeld_coefficient_mJ_per_K2_per_mol_of_atoms": 0.83, "density_g_per_cm3": 5.68, "volume_Å3_per_atom": 19.89, "magnetic_order": "none", "dimensions_of_bonding": 3, "is_polar": false, "nearest_neighbours_Å": {"Mg–Ag": 2.86, "Ca–Ag": 3.05}, "neighbours": {"Ca": "8 Ag at 3.05 Å and 6 Mg (4 at 3.41 and 2 at 3.42 Å)", "Mg1": "8 Ag at 2.86 Å, 4 Mg at 3.41 Å and 2 Ca at 3.42 Å", "Mg2": "8 Ag at 3.05 Å, 4 Ca at 3.41 Å and 2 Mg at 3.42 Å", "Mg3": "8 Ag at 2.86 Å and 6 Mg (4 at 3.41 and 2 at 3.42 Å)", "Ag": "6 Mg (4 at 2.86 and 2 at 3.05 Å), 2 Ca at 3.05 Å and 5 Ag (1 at 3.09 and 4 at 3.41 Å)"}, "lowest_mixture_of_other_formulas": [{"formula": "MgAg", "space_group": "Pm-3m", "share_of_atoms": 0.75, "formation_energy_eV_per_atom": -0.211, "structure_is_from": "the Materials Project"}, {"formula": "CaAg", "space_group": "Pnma", "share_of_atoms": 0.25, "formation_energy_eV_per_atom": -0.308, "structure_is_by_analogy": true}], "energy_above_that_mixture_meV_per_atom": 42}, "notes_on_the_results": {"notes": ["The CaAg in the mixture lies 2 meV per atom below a measured form, which is in space group Cmcm (COD 1509163).", "No lower state came from starting with parallel spins."]}, "run_times": {"relaxation_and_ground_state": ["The learned potential PET-MAD, first guess at the structure, which DFT may not use (8 atoms): 11 s on 4 vCPUs (AMD EPYC).", "r²SCAN single point, 5 runs (8 atoms): from 6 s (192 k-points, light settings) to 12 s (500 k-points) on 4 vCPUs (AMD EPYC), summing to 47 s.", "r²SCAN relaxation (8 atoms, 256 k-points, 5 steps): 15 s on 4 vCPUs (AMD EPYC).", "r²SCAN single point with band energies (8 atoms, 256 k-points, bands at 149 k-points): 18 s on 4 vCPUs (AMD EPYC).", "Together these used 6.1 vCPU-minutes."]}}